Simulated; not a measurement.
{"property": "XPS core-level shifts at a defect", "host": "4H-SiC", "formula": "SiC", "space_group": "P6_3mc", "defect": "a vacancy of C next to a vacancy of C", "symbol": "v_C–v_C(0)", "charge": 0, "series": ["Core-level shifts of the host's atoms around native defects in 4H-SiC"], "method": "Every value is calculated by DFT, and not measured, in the plane-wave PAW program VASP 6.6.1. The cell has 160 sites, on a lattice from r²SCAN in our DFT code, with one mean-value k-point, a cutoff of 410 eV and the PAW files C and Si_GW. The start is the lowest state of this charge in an earlier search of many sites, shapes and spins, in r²SCAN and HSE06. Its relaxation is in the meta-GGA r²SCAN, as a closed shell. That state's bonds, charges and core levels are used to choose at most three atoms, within 5.5 Å of the defect. On that structure, r²SCAN, the screened hybrid HSE06 and the GGA PBEsol give each one's binding energy as the difference of two total energies (ΔSCF), without and with a whole core hole. Its electron leaves the cell, the valence electrons relax, and the atoms and the other core electrons are held. The hole has no spin, and there is no spin–orbit coupling. Such an energy holds a constant of the PAW file, so only its shift is given, from a reference in the same supercell. Our own code aligns each cell with the perfect one by its far atoms' core levels, and takes out the potential of a charged defect's images, as Kumagai and Oba's point charges (Phys. Rev. B 89, 195205) in the crystal's calculated static permittivity. Bader charges are from critic2, with the smooth valence density summed in the whole density's basins, so they can differ from all-electron ones. The warm-ups start from neutral atoms' density, which in a charged cell draws a harmless warning from VASP's mixer (BRMIX).", "definitions": "A positive shift is to a higher binding energy. It's that between two peaks of one sample, with one Fermi level, in the limit of few defects. A defect that moves the Fermi level also moves all the peaks together, which isn't counted. A charged defect's own potential is counted, with no screening by free carriers or by a nearby defect of the other sign. The initial-state part is from the Kohn–Sham core level in the ground state, and the screening part is the rest, which is negative where the electrons screen the hole better than at the reference. The final state is the one that an SCF with a closed shell reached, and there are no satellites, widths or intensities. Few atoms lie beside a dilute defect, so a shift doesn't show that its peak could be seen. A small v is a vacancy.", "lab_check": "This method missed its lab check, whose mark was a mean miss of 25%. On 36 shifts of a host's atom with one or two known bonds changed, r²SCAN's mean miss was 0.63 eV, or 56% of the measured shifts' mean size (59% in HSE06 and 52% in PBEsol). Of the 34 that were measured at 0.3 eV or more, it gave 33 the right sign and 1 almost no shift, but it gave the smaller shift of Si–H in silicon the wrong sign. All are lines of O, C, Si, Ge or As, so no metal's line was checked, and none was measured at a lone defect in a bulk crystal. They are of the same bond at a surface, at an interface or in a film, where its strain, screening and charge differ. Our shift was too large in 13 of the 14 where our defect was charged (mostly O–H), and too small in 15 of the 22 where it was neutral. On 6 shifts between two forms of a guest, mostly in heavily doped or implanted samples, r²SCAN's mean miss was 2.55 eV (89%), with every sign right. Most of that miss is from two shifts in SiO₂ between forms of opposite charge, which it made about 2.5 times too large.", "known_error": "In our tests in r²SCAN, a cell about twice as large moved 35 shifts at 16 charged defects by a mean 0.02 eV (1.5% of their mean size) and at most 0.08, and 12 shifts at 6 neutral ones by a mean 0.04 eV (6%) and at most 0.15, at a deep defect in silicon. A cutoff of 600 eV with harder PAW files for the light elements moved 20 shifts by a mean 0.01 eV (0.7%). Like atoms' core levels in the perfect cells differ by up to 0.04 eV, and mostly by under 0.01, so a shift of under 0.1 eV means little. Searching 61 defects again, with three times the random moves, found a lower state at 7 of their 183 stable charges (4%).", "notes": ["Any electrons in the empty site are counted in its neighbours' Bader charges, and can be shared out unevenly among like atoms, so only their sum is reliable.", "In our tests on a few gas molecules, the frozen core of this PAW file for Si made Si 2p shifts about 10% larger than all-electron ΔSCF's in PySCF with bonds to F or Cl, and about 20% with bonds to O."], "lines": [{"line": "Si 2p", "atom": "Si1", "which": "the Si whose bonds the defect changes most, or one of several such, which is on or near a site of its own, 1.1 Å from the nearest part of the defect", "neighbours_in_r²SCAN": "2 C at 2.14 to 2.18 Å and 3 Si at 2.32 to 2.43 Å", "Bader_charge_in_r²SCAN_e": 1.19, "against": "the line of Si on the same kind of site in the perfect crystal", "shift_eV": {"r²SCAN": -1.16, "HSE06": -1.05, "PBEsol": -0.99}, "shift_from_the_mean_line_of_all_its_sites_eV": {"r²SCAN": -1.14, "HSE06": -1.03, "PBEsol": -0.97}, "agreement_between_methods": "The three methods agree on the sign. They span 0.17 eV, or 16% of their mean size.", "parts_in_r²SCAN_eV": {"initial_state": -0.57, "screening": -0.59}, "alignment_and_images_included_in_r²SCAN_eV": -0.1, "reference_sites_in_r²SCAN": [{"share": 0.5, "neighbours": "4 C at 1.88 to 1.89 Å", "Bader_charge_e": 2.74, "shift_from_the_mean_eV": -0.02}, {"is_this_atom's": true, "share": 0.5, "neighbours": "4 C at 1.89 to 1.90 Å", "Bader_charge_e": 2.73, "shift_from_the_mean_eV": 0.02}]}, {"line": "C 1s", "atom": "C13", "which": "of the C at and around the defect, the one with the largest initial-state shift, which is on or near a site of its own, 3.0 Å from the nearest part of the defect", "neighbours_in_r²SCAN": "4 Si at 1.87 to 1.93 Å", "Bader_charge_in_r²SCAN_e": -2.69, "against": "the line of C on the same kind of site in the perfect crystal", "shift_eV": {"r²SCAN": 0.21, "HSE06": 0.23, "PBEsol": 0.2}, "shift_from_the_mean_line_of_all_its_sites_eV": {"r²SCAN": 0.24, "HSE06": 0.26, "PBEsol": 0.22}, "agreement_between_methods": "The three methods agree on the sign. They span 0.03 eV, or 14% of their mean size.", "parts_in_r²SCAN_eV": {"initial_state": 0.34, "screening": -0.13}, "alignment_and_images_included_in_r²SCAN_eV": -0.1, "reference_sites_in_r²SCAN": [{"share": 0.5, "neighbours": "4 Si at 1.88 to 1.90 Å", "Bader_charge_e": -2.73, "shift_from_the_mean_eV": -0.03}, {"is_this_atom's": true, "share": 0.5, "neighbours": "4 Si at 1.89 Å", "Bader_charge_e": -2.73, "shift_from_the_mean_eV": 0.03}]}, {"line": "Si 2p", "atom": "Si7", "which": "of the Si at and around the defect, the one with the largest initial-state shift, which is on or near a site of its own, 2.0 Å from the nearest part of the defect", "neighbours_in_r²SCAN": "3 C at 1.85 to 1.87 Å", "Bader_charge_in_r²SCAN_e": 2.21, "against": "the line of Si on the same kind of site in the perfect crystal", "shift_eV": {"r²SCAN": 0.07, "HSE06": 0.22, "PBEsol": 0.07}, "shift_from_the_mean_line_of_all_its_sites_eV": {"r²SCAN": 0.05, "HSE06": 0.2, "PBEsol": 0.05}, "agreement_between_methods": "The three methods don't settle the sign, as at least one is within 0.1 eV of zero. They span 0.15 eV, or 125% of their mean size.", "parts_in_r²SCAN_eV": {"initial_state": 0.66, "screening": -0.59}, "alignment_and_images_included_in_r²SCAN_eV": -0.1, "reference_sites_in_r²SCAN": [{"is_this_atom's": true, "share": 0.5, "neighbours": "4 C at 1.88 to 1.89 Å", "Bader_charge_e": 2.74, "shift_from_the_mean_eV": -0.02}, {"share": 0.5, "neighbours": "4 C at 1.89 to 1.90 Å", "Bader_charge_e": 2.73, "shift_from_the_mean_eV": 0.02}]}], "structure_in_r²SCAN": {"shape": "A 4-fold site of C is empty. A 4-fold site of C is empty. The two empty sites are 3.08 Å apart. Of the host's other atoms, these have drawn together: Si–Si from 3.08 to 2.32 Å, Si–Si from 3.08 to 2.42 Å and Si–Si from 3.08 to 2.43 Å. The empty site of C is of kind 2 of 2, which has 4 Si at 1.89 Å in the perfect crystal. The empty site of C is of kind 2 of 2, which has 4 Si at 1.89 Å in the perfect crystal.", "largest_force_eV_per_Å": 0.02, "triplet_above_the_closed_shell_at_this_structure_and_k_point_eV": 0.77, "nearest_and_most_shifted_atoms": {"columns": "atom, x, y and z (Å from the defect's middle), Bader charge (e), and initial-state shift (eV; C 1s and Si 2p) from its own site in the perfect crystal, or for one of the defect's own atoms from its reference", "rows": ["Si1 -0.137 0.990 0.412 +1.19 -0.57", "Si2 2.196 0.391 0.740 +1.79 -0.45", "Si3 0.615 1.303 -1.870 +1.82 -0.42", "Si4 -2.305 -2.269 0.610 +2.14 +0.60", "Si5 0.789 -2.276 0.626 +2.15 +0.56", "Si6 0.681 3.146 0.704 +1.76 -0.45", "Si7 -0.770 -1.363 -1.951 +2.21 +0.66", "C8 -2.194 1.375 -0.032 -2.58 -0.01", "C9 -0.682 0.501 2.461 -2.56 -0.04", "C10 3.767 1.313 0.026 -2.68 +0.16", "C11 2.239 2.190 -2.471 -2.68 +0.16", "C12 -2.267 -2.198 2.483 -2.69 +0.34", "C13 -3.796 -1.326 -0.015 -2.69 +0.34", "C14 2.270 3.969 0.017 -2.70 +0.13", "C15 2.284 -1.361 -0.007 -2.71 +0.17", "C16 -2.301 -0.444 -2.494 -2.70 +0.34"]}, "primitive_cell_Å": ["3.0779 0.0000 0.0000", "-1.5390 2.6655 0.0000", "0.0000 0.0000 10.0772"], "supercell_matrix": [[0, 4, 0], [2, -1, -1], [-5, -2, 0]], "nearest_image_Å": 12.3}, "run_times": ["r²SCAN relaxation in VASP, with core levels and a triplet's single point (158 atoms): 433 s on 16 vCPUs (AMD EPYC).", "r²SCAN relaxation of the perfect cell in VASP, with core levels and Bader charges (160 atoms): 369 s on 16 vCPUs (AMD EPYC).", "r²SCAN single point in VASP, and its Bader charges in critic2, 2 runs (158 to 160 atoms): 159 to 228 s each on 16 vCPUs (AMD EPYC).", "r²SCAN single points without a core hole and with each, in VASP, from a semilocal warm-up, 3 runs (158 to 160 atoms): 379 to 752 s each on 16 vCPUs (AMD EPYC).", "HSE06 single point without a core hole, in VASP, from a semilocal warm-up, 2 runs (158 to 160 atoms): 651 to 801 s each on 16 vCPUs (AMD EPYC).", "HSE06 single point with a core hole, in VASP, from a semilocal warm-up, 7 runs (158 to 160 atoms): 397 to 1,010 s each on 16 vCPUs (AMD EPYC).", "PBEsol single points without a core hole and with each, in VASP, from a semilocal warm-up, 3 runs (158 to 160 atoms): 191 to 455 s each on 16 vCPUs (AMD EPYC, Intel Xeon).", "PBEsol single point without a core hole, in VASP, from a semilocal warm-up (160 atoms): 72 s on 16 vCPUs (AMD EPYC)."]}